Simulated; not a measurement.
{"formula": "SrIrSiO6", "space_group": "P312", "property": "magnetic ordering temperature, exchange couplings and magnons", "method": {"name": "r²SCAN fit to collinear orders' energies, with a classical Monte Carlo", "program": "The DFT code and UppASD 6.0.2", "known_error": "On insulators in our tests, it came within a quarter of the measured ordering temperature for 8 of 17, and was mostly too high."}, "notes": ["These values belong to the calculated collinear order, which may well not be the real one, and another order would have others.", "The couplings are from the energies of collinear orders, with the relaxed crystal held. 16 runs were made, in cells of up to 36 atoms. The k-meshes have 40 to 108 points.", "The model leaves out anisotropy, which can hold a collinear order against a small gain.", "The Curie–Weiss temperature is much rougher than an ordering temperature, and can have the wrong sign where couplings compete.", "A coupling's neighbours are the number of such pairs that an atom of its first site has, on average.", "With the same couplings, quantum spins S would have mean-field and Curie–Weiss temperatures (S + 1)/S times as large as these classical ones.", "The values leave out spin–orbit coupling.", "The remaining notes are on the crystal's structure and ground state.", "The magnetic orders were compared without spin–orbit coupling, which is strong on Ir, and can change which is lowest.", "r²SCAN can choose the wrong magnetic order, or give one to a crystal that really has none."], "caution": "Some of these results are doubtful; see the notes after them.", "structure": {"cell": {"a": 4.951, "c": 5.405}, "sites": [["Sr", "1a", 0, 0, 0], ["Ir", "1d", "1/3", "2/3", 0.5], ["Si", "1f", "2/3", "1/3", 0.5], ["O", "6l", 0.386, 0.0212, 0.3124]], "relaxed_in": "r²SCAN", "starting_structure": "a calculated one from the Alexandria database"}, "values": {"neel_temperature_K": null, "mean_field_temperature_K": null, "curie_weiss_temperature_K": -366, "model_keeps_the_order": false, "magnon_bandwidth_meV": null, "mean_spins_with_what_they_induce_μB": {"Ir": 3.0}, "chief_couplings": [{"pair": "Ir–Ir", "distance_Å": 4.95, "neighbours": 6, "spins": "67% opposed", "J_meV": -15.2}, {"pair": "Ir–Ir", "distance_Å": 7.33, "neighbours": 6, "spins": "67% opposed", "J_meV": -0.5}]}, "ground_state": {"method": "r²SCAN", "program": "dft", "energy_above_hull_meV_per_atom": 76, "magnetic_order": "antiferromagnetic"}, "notes_on_the_results": {"notes": ["They are fitted to E = −Σ J e·e over pairs of unit vectors, so a positive J favours parallel spins. There are 5 couplings, out to 8.6 Å, which take in those of longer bonds. Of the couplings, 3 are too small to tell from none, and taken as none. The fit misses the energies by 0.68 meV per spin, where those energies span 64 meV per spin. So large a misfit could hide weak couplings that matter, so the results are rough.", "All of one atom's couplings add up to: Ir +31.5 meV. In such a sum each counts as positive where it favours this order. In the model, parallel spins lie 63 meV per spin above this order, with the structure held.", "Cooled in UppASD, the model ends in a spiral or canted state, 8.6 meV per spin below this order. That gain is 35.4% of the cooled state's energy. In that state the Ir–Ir pairs at 4.95 Å that are parallel in this order have a mean cosine of −0.50, and the Ir–Ir pairs at 4.95 Å that are opposed in this order have a mean cosine of −0.50.", "In a classical Monte Carlo (UppASD) the cooled state orders at 84 K, against 189 K in mean field. Since that state isn't the collinear order that was calculated, neither of its temperatures is given as a value.", "The remaining notes are on the crystal's structure and ground state.", "Without a U, the gap in r²SCAN of a compound with moments on an open d shell can be several times too narrow."]}, "run_times": {"this_property": ["r²SCAN single point, 14 runs (spin-polarised): from 11 s (18 atoms, 96 k-points) to 24 s (36 atoms, 54 k-points) on 16 vCPUs (AMD EPYC), summing to 4.4 min.", "r²SCAN single point, 2 runs (18 atoms, 108 k-points, spin-polarised): 19 to 22 s each on 4 vCPUs (AMD EPYC).", "UppASD, classical Heisenberg Monte Carlo temperature scan with the model's ground state (2 spins and 12 couplings per cell, supercells of some thousands of spins): 14 s on 16 vCPUs (Intel Xeon).", "Together these used 77 vCPU-minutes."]}}